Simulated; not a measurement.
{"formula": "MnNi6Pt5", "space_group": "Cmmm", "property": "relaxed structure and formation energy", "method": {"name": "r²SCAN", "program": "dft", "known_error": "On magnetic metals in our tests, it missed measured formation enthalpies by 0.08 eV per atom and volumes by 2% on average. Its competing phases and elements may have used any of our builds. Put on one zero, their energies agreed within 0.13 meV per atom in nine of ten, but about one magnetic run in fifty ended in another state."}, "notes": ["A learned potential took the relaxation's first steps, and DFT finished it. No distortion of lower symmetry was looked for, except any that an order of spins or orbitals brings, so the crystal may be unstable against one.", "The values with spin–orbit coupling rest on a further run, with no atom moved and the spins started along c. All the others leave it out.", "The hull is built from a list of measured and predicted phases of these elements, in the same method. Most of those were relaxed by a learned potential and then loosely by DFT, which in a few left the potential's cell as it was.", "In our tests the cohesive energies of 22 transition metals missed by 0.4 eV per atom on average, and a compound carries its elements' errors in proportion.", "The states at the Fermi level are averaged over about 0.1 eV.", "A label such as Ni1 counts that element's sites, in the structure's order.", "The formation energy is relative to antiferromagnetic δ-Mn (lower in r²SCAN than its usual form), ferromagnetic fcc Ni and fcc Pt.", "Our list of phases has no other structure of this formula, so none was compared.", "r²SCAN can give a metal moments that are too large, or that the real one lacks, and can choose the wrong order."], "values": {"formation_energy_eV_per_atom": -0.187, "energy_above_hull_meV_per_atom": 45, "cohesive_energy_eV_per_atom": 5.15, "band_gap_eV": 0.0, "states_at_fermi_level_per_eV_per_atom": 1.02, "unenhanced_sommerfeld_coefficient_mJ_per_K2_per_mol_of_atoms": 2.4, "density_g_per_cm3": 14.72, "volume_Å3_per_atom": 12.99, "magnetic_order": "ferromagnetic", "kind_of_order_is_decided_in_this_method": true, "net_moment_μB_per_formula_unit": 10.65, "formation_energy_with_spin_orbit_eV_per_atom": -0.18, "band_gap_with_spin_orbit_eV": 0.0, "states_at_fermi_level_with_spin_orbit_per_eV_per_atom": 1.07, "dimensions_of_bonding": 3, "is_polar": false, "nearest_neighbours_Å": {"Ni–Pt": 2.59, "Mn–Ni": 2.61}, "neighbours": {"Mn": "8 Ni (4 at 2.61 and 4 at 2.63 Å) and 4 Pt at 2.64 Å [cuboctahedron]", "Ni1": "6 Pt (2 at 2.59, 2 at 2.61 and 2 at 2.62 Å), 2 Mn at 2.63 Å and 4 Ni at 2.67 Å [cuboctahedron]", "Ni2": "1 Mn at 2.61 Å, 7 Pt at 2.62 to 2.66 Å and 4 Ni (2 at 2.67 and 2 at 2.68 Å) [cuboctahedron]", "Pt1": "8 Ni (4 at 2.62 and 4 at 2.63 Å) and 4 Pt at 2.67 Å [cuboctahedron]", "Pt2": "8 Ni (2 at 2.59, 4 at 2.62 and 2 at 2.66 Å), 2 Mn at 2.64 Å and 2 Pt at 2.75 Å [cuboctahedron]", "Pt3": "8 Ni (2 at 2.61, 4 at 2.63 and 2 at 2.64 Å) and 4 Pt (2 at 2.67 and 2 at 2.68 Å) [cuboctahedron]"}, "shortest_distances_of_other_pairs_Å": {"Mn–Mn": 3.78}, "lowest_mixture_of_other_formulas": [{"formula": "Ni3Pt", "space_group": "Pm-3m", "share_of_atoms": 0.667, "formation_energy_eV_per_atom": -0.09, "structure_is_from": "the Materials Project"}, {"formula": "MnPt3", "space_group": "Pm-3m", "share_of_atoms": 0.333, "formation_energy_eV_per_atom": -0.515, "structure_is_from": "the Materials Project"}], "energy_above_that_mixture_meV_per_atom": 45}, "structure": {"cell": {"a": 3.776, "b": 11.347, "c": 7.278}, "sites": [["Mn", "2a", 0, 0, 0], ["Ni", "4l", 0, 0.5, 0.251], ["Ni", "8n", 0, 0.1662, 0.2487], ["Pt", "2d", 0, 0, 0.5], ["Pt", "4i", 0, 0.3379, 0], ["Pt", "4j", 0, 0.334, 0.5]], "relaxed_in": "r²SCAN", "before_relaxation": {"source": "a calculated one from the Alexandria database", "space_group": "Cmmm", "cell": {"a": 3.801, "b": 11.404, "c": 7.33}, "sites": [["Mn", "2a", 0, 0, 0], ["Ni", "4l", 0, 0.5, 0.25], ["Ni", "8n", 0, 0.1664, 0.2469], ["Pt", "2d", 0, 0, 0.5], ["Pt", "4i", 0, 0.3391, 0], ["Pt", "4j", 0, 0.3337, 0.5]]}}, "run_times": {"relaxation_and_ground_state": ["The learned potential PET-OMat, first guess at the structure, which DFT may not use (12 atoms): 9 s on 4 vCPUs (Intel Xeon).", "r²SCAN single point (12 atoms, 72 k-points, spin-polarised): 11 s on 4 vCPUs (AMD EPYC).", "r²SCAN single point, 12 runs (spin-polarised): from 9 s (12 atoms, 324 k-points, light settings) to 3.0 min (48 atoms, 150 k-points) on 16 vCPUs (AMD EPYC), summing to 8.5 min.", "r²SCAN relaxation, 6 runs (spin-polarised): from 19 s (12 atoms, 240 k-points, 5 steps) to 1.8 min (48 atoms, 80 k-points, 4 steps) on 16 vCPUs, summing to 5.8 min.", "r²SCAN single point (24 atoms, 162 k-points, spin-polarised, light settings): 59 s on 16 vCPUs (AMD EPYC).", "r²SCAN single point with band energies (12 atoms, 540 k-points, bands at 244 k-points, spin-polarised): 55 s on 16 vCPUs (Intel Xeon).", "r²SCAN single point with density of states (12 atoms, 108 k-points, 864-point k-mesh for the density of states, spin-polarised): 17 s on 16 vCPUs (AMD EPYC).", "r²SCAN+SOC single point with density of states (12 atoms, 108 k-points, 864-point k-mesh for the density of states): 38 s on 16 vCPUs (AMD EPYC).", "Together these used 4.6 vCPU-hours."]}}